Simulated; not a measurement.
{"formula": "MnB4", "space_group": "P2_1/c", "property": "relaxed structure and ground state", "method": {"name": "rev-vdW-DF2", "program": "VASP 6.6.1", "in_general": "The crystal is relaxed with density functional theory in VASP, a plane-wave PAW code, using rev-vdW-DF2, a nonlocal van der Waals functional, with spin. DFT starts from a learned potential's guess (PET-MAD or PET-OMat) where that lies near the starting structure, and from the starting structure too where the guess goes far. A few collinear magnetic orders are tried wherever a moment survives, and the relaxation keeps the starting symmetry unless such an order lowers it. All this is at 0 K, for perfectly ordered crystals, without zero-point energy, spin–orbit coupling or a Hubbard U. VASP gives the energies, forces and stresses, and our own optimiser moves the atoms and the cell, with the stress corrected for the finite cutoff."}, "values": {"volume_Å3_per_atom": 7.19, "density_g_per_cm3": 4.53, "formation_energy_eV_per_atom": -0.308, "band_gap_eV": 0.0, "magnetic_order": "none"}, "structure": {"cell": {"a": 5.43, "b": 5.346, "c": 5.463, "beta": 114.88}, "sites": [["Mn", "4e", 0.2293, 0.0004, 0.223], ["B", "4e", 0.1356, 0.6862, 0.3617], ["B", "4e", 0.1707, 0.1304, 0.8247], ["B", "4e", 0.3374, 0.6303, 0.1576], ["B", "4e", 0.3705, 0.1806, 0.6254]], "relaxed_in": "rev-vdW-DF2", "starting_structure": "a calculated one from the Materials Project", "before_relaxation": {"space_group": "P2_1/c", "cell": {"a": 5.422, "b": 5.327, "c": 5.455, "beta": 114.82}, "sites": [["Mn", "4e", 0.2287, 0.0006, 0.2223], ["B", "4e", 0.1352, 0.6871, 0.362], ["B", "4e", 0.1707, 0.1299, 0.8244], ["B", "4e", 0.3367, 0.6293, 0.1582], ["B", "4e", 0.3706, 0.1814, 0.6255]]}}, "notes_on_the_results": {"notes": ["Relaxed MnB₄: space group P2_1/c, 20 atoms in the primitive cell, 7.19 Å³ per atom, 4.53 g/cm³", "Neighbours: Mn has 12 B at 1.99 to 2.30 Å and 1 Mn at 2.65 Å. B1 has 4 B at 1.72 to 1.89 Å and 3 Mn (1 at 1.99, 1 at 2.07 and 1 at 2.09 Å). B2 has 5 B at 1.72 to 2.07 Å and 3 Mn (1 at 2.11, 1 at 2.18 and 1 at 2.19 Å). B3 has 5 B at 1.69 to 2.07 Å and 3 Mn (1 at 2.14, 1 at 2.27 and 1 at 2.30 Å). B4 has 4 B at 1.69 to 1.85 Å and 3 Mn (1 at 2.03, 1 at 2.20 and 1 at 2.22 Å).", "DFT ends in this structure both from the starting structure and from a learned potential's guess.", "Formation energy: −0.308 eV per atom, from antiferromagnetic γ-Mn (space group I4/mmm, not its usual form) and α-rhombohedral B (space group R-3m).", "Magnetism: no moments. No lower state came from starting with parallel or opposed spins.", "Band gap (rev-vdW-DF2): none, as the valence and conduction bands overlap, by at least 0.08 eV. The density of states at the Fermi level, averaged over about 0.1 eV, is 0.03 per eV per atom."]}, "run_times": {"this_calculation": ["VASP, rev-vdW-DF2 single point, 19 runs: from 33 s (20 atoms, 32 k-points, spin-polarised, light settings) to 7.6 min (40 atoms, 90 k-points, spin-polarised, light settings) on 32 vCPUs, summing to 58 min.", "The learned potential PET-OMat, finite-difference Hessian to precondition DFT's relaxation, 2 runs (20 atoms): 10 to 12 s each on 4 vCPUs (AMD EPYC).", "VASP, rev-vdW-DF2 relaxation, 2 runs (20 atoms): 2.4 min (56 k-points, 5 steps) and 5.4 min (144 k-points, 6 steps) on 32 vCPUs (AMD EPYC).", "VASP, rev-vdW-DF2 single point with band energies (20 atoms, 300 k-points, bands at 1,051 k-points): 10 min on 32 vCPUs (AMD EPYC).", "Together these used 41 vCPU-hours."]}}